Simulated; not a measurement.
{"formula": "MnVO4·H2O", "space_group": "C2/c", "property": "band gap", "method": {"name": "HSE06, without phonons or spin–orbit coupling", "program": "dft", "known_error": "In our tests on 44 magnetic insulators of 3d metals, HSE06 missed the measured gap, mostly an edge of absorption, by 0.7 eV on average, and was usually too wide."}, "notes": ["Whether the gap is direct is judged in the zone of the magnetic cell, which is twice as large as the crystal's primitive cell and folds its bands.", "Excitations within a partly filled d shell can absorb light far below this gap.", "The remaining notes are on the crystal's structure and ground state.", "r²SCAN+U can choose the wrong magnetic order, or give one to a crystal that really has none."], "values": {"band_gap_eV": 3.1, "gap_type": "indirect", "least_direct_gap_eV": 3.15, "sizes_of_the_largest_moments_within_atomic_spheres_μB": {"Mn": 3.28}}, "structure": {"cell": {"a": 7.061, "b": 8.052, "c": 7.656, "beta": 112.37}, "sites": [["Mn", "4c", 0.25, 0.25, 0], ["V", "4e", 0, 0.0699, 0.25], ["O", "4e", 0, 0.6037, 0.25], ["O", "8f", 0.0411, 0.1895, 0.0846], ["O", "8f", 0.2133, 0.0515, 0.8546], ["H", "8f", 0.0798, 0.4694, 0.7005]], "relaxed_in": "r²SCAN+U (U = 1.7 eV on Mn and 1 eV on V)", "starting_structure": "a calculated one from the Open Quantum Materials Database"}, "ground_state": {"method": "r²SCAN+U", "program": "dft", "energy_above_hull_meV_per_atom": 0, "band_gap_eV": 1.73, "magnetic_order": "antiferromagnetic"}, "run_times": {"this_property": ["HSE06 single point with band energies (36 atoms, 20 k-points, bands at 6 k-points, spin-polarised): 1.8 min on 16 vCPUs (Intel Xeon)."]}}